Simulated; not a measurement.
{"series": "O K edges: added H atoms in amorphous In–Ga–Zn oxides with In:Ga = 1:2", "what_changes": "Zn's share of the cations, and the rate of cooling where the members' names differ in it", "about": "These values are gathered from the members' own records, and the series may have further members that aren't given here. A pair of members is compared in the methods that have both. The methods disagree on it if two put it in opposite orders, each by more than any stated margin, and it's otherwise too close to tell if one is within that margin. Signs are counted likewise. A percentage is null where the mean size is within the margin. Agreement between methods doesn't show that they're right.", "quantities": [{"quantity": "the mean over a film of the change from the perfect film in the edge of a hydroxyl's O at charge +1, in eV", "methods_and_checks": ["Plane-wave PAW DFT in VASP 6.6.1, with the potentials In_d, Ga_d_GW, Zn, O and H, at 450 eV, in a periodic amorphous cell of about 72 metal atoms, made self-consistent at the one k-point (¼, ¼, ¼). Each run begins with a rough one in PBEsol, which in a charged cell gives a BRMIX warning, as it starts from neutral atoms. Every run is a single point at a structure that r²SCAN relaxed in our DFT code, in a cell that a learned potential had quenched. A defect's structure is a minimum from a search about one site. It needn't be the lowest there, nor its charge the stable one. The cell has one defect for about 100 O, and a uniform background cancels any charge. Its O are matched to the perfect film's by the least movement, which also names any vacant site, and a distance from the defect is from the nearest of that site and its H. The O K edge is the absorption of X-rays by one O's 1s electron, in the dipole approximation, as the mean of three polarisations. The cell is made self-consistent, without spin, with a whole 1s electron or half of one taken from that O and from the cell, in the meta-GGA r²SCAN or LAK. With that density held, the empty levels are found at four special k-points. A line's energy is its level, plus the cost in total energy of the whole hole in the same functional, plus one constant for each method, which puts crystalline ZnO's highest peak at 537.6 eV, the median of seven published spectra, which span 1.1 eV. Lines are Gaussians, 1 eV wide at half height, and there are no vibrations or excitations of a second electron. Everything is for 528 to 548 eV. The edge is where the cross-section first reaches 0.25 Mb, the mean energy is weighted by it, and a peak is a maximum that stands out by 3% of the highest. An initial-state shift is the depth of r²SCAN's 1s level with no hole, less the mean in the perfect cell. For that, the levels of the half of the atoms that lie furthest from the defect are aligned with the perfect cell's. The O is the hydroxyl's, or at a vacancy the one within 4 Å whose level the vacancy changes most, up or down. It's compared with the O at the same site of the perfect film. A film's spectrum would be the mean over all its O. The initial-state shifts aren't corrected for the charged defect's periodic images or background. In, Ga and Zn count as bonded to O within 2.65, 2.35 and 2.5 Å, and to H within 2.45, 2.2 and 2.25, and H to O within 1.3. At three sites in r²SCAN with a whole hole, a 3×3×3 mesh in place of the four k-points changed the cross-section by 1% on average, and moved the edge and peaks by at most 0.1 eV, though a faint peak can come or go. No larger cell was tried, and no second code has repeated a spectrum. Six measured peaks of crystalline β-Ga₂O₃, In₂O₃ and Mg(OH)₂ were compared with our nearest ones. On the scale that we had fixed beforehand, from the highest peaks of ZnO and MgO, r²SCAN's with a whole hole were 1.0 eV off on average, or 30% of the peaks' spacing, which misses our bar of 15%. That matched different peaks of MgO, so after seeing the spectra we set the scale here on ZnO alone. On it the miss is 0.5 eV (15%) with a whole hole in either functional, which is no fresh test. Half a hole does as well on the oxides, but gives no separate first peak in the hydroxide. The heights weren't checked, and we found no measured spectrum of a film like these or of a defect. Sites with no such form, which can be most of them, give no value. Two sites that lead to one form count once, and a quantity is over those that have it in all its methods. The methods share their atoms, so they can agree on a difference that is only the sample's scatter."], "members": [{"member": "In:Ga:Zn = 1:2:0, cooled at 10 K/ps", "note": "Over 32 values, with a standard error of about 0.08. In 10, the form leaves a lasting rearrangement of the film. In 4, the form lies over another that a wider search found at its site. In 1, the form relaxes to another structure in HSE06.", "r²SCAN, whole hole": 1.74, "r²SCAN, half a hole": 1.88, "LAK, whole hole": 1.82}, {"member": "In:Ga:Zn = 1:2:1, cooled at 10 K/ps", "note": "Over 32 values, with a standard error of about 0.07. In 2, the form lies over another that a wider search found at its site. In 7, the form leaves a lasting rearrangement of the film.", "r²SCAN, whole hole": 1.77, "r²SCAN, half a hole": 2.01, "LAK, whole hole": 1.81}], "agreement": {"margin": 0.11, "all methods": {"on_each_member's_sign": {"agree": 2, "disagree": 0}, "on_each_pair's_order": {"agree": 0, "disagree": 0, "too_close_to_tell": 1}}, "r²SCAN, half a hole against r²SCAN, whole hole": {"on_each_member's_sign": {"agree": 2, "disagree": 0}, "on_each_pair's_order": {"agree": 0, "disagree": 0, "too_close_to_tell": 1}, "mean_difference": 0.19, "mean_absolute_difference_as_percent_of_the_mean_size": 10.8, "mean_absolute_difference_in_changes_between_members_as_percent_of_their_mean_size": null}, "LAK, whole hole against r²SCAN, whole hole": {"on_each_member's_sign": {"agree": 2, "disagree": 0}, "on_each_pair's_order": {"agree": 0, "disagree": 0, "too_close_to_tell": 1}, "mean_difference": 0.06, "mean_absolute_difference_as_percent_of_the_mean_size": 3.4, "mean_absolute_difference_in_changes_between_members_as_percent_of_their_mean_size": null}}}, {"quantity": "the mean over a film of the change from the perfect film in the mean energy of a hydroxyl's O at charge +1, in eV", "methods_and_checks": ["Plane-wave PAW DFT in VASP 6.6.1, with the potentials In_d, Ga_d_GW, Zn, O and H, at 450 eV, in a periodic amorphous cell of about 72 metal atoms, made self-consistent at the one k-point (¼, ¼, ¼). Each run begins with a rough one in PBEsol, which in a charged cell gives a BRMIX warning, as it starts from neutral atoms. Every run is a single point at a structure that r²SCAN relaxed in our DFT code, in a cell that a learned potential had quenched. A defect's structure is a minimum from a search about one site. It needn't be the lowest there, nor its charge the stable one. The cell has one defect for about 100 O, and a uniform background cancels any charge. Its O are matched to the perfect film's by the least movement, which also names any vacant site, and a distance from the defect is from the nearest of that site and its H. The O K edge is the absorption of X-rays by one O's 1s electron, in the dipole approximation, as the mean of three polarisations. The cell is made self-consistent, without spin, with a whole 1s electron or half of one taken from that O and from the cell, in the meta-GGA r²SCAN or LAK. With that density held, the empty levels are found at four special k-points. A line's energy is its level, plus the cost in total energy of the whole hole in the same functional, plus one constant for each method, which puts crystalline ZnO's highest peak at 537.6 eV, the median of seven published spectra, which span 1.1 eV. Lines are Gaussians, 1 eV wide at half height, and there are no vibrations or excitations of a second electron. Everything is for 528 to 548 eV. The edge is where the cross-section first reaches 0.25 Mb, the mean energy is weighted by it, and a peak is a maximum that stands out by 3% of the highest. An initial-state shift is the depth of r²SCAN's 1s level with no hole, less the mean in the perfect cell. For that, the levels of the half of the atoms that lie furthest from the defect are aligned with the perfect cell's. The O is the hydroxyl's, or at a vacancy the one within 4 Å whose level the vacancy changes most, up or down. It's compared with the O at the same site of the perfect film. A film's spectrum would be the mean over all its O. The initial-state shifts aren't corrected for the charged defect's periodic images or background. In, Ga and Zn count as bonded to O within 2.65, 2.35 and 2.5 Å, and to H within 2.45, 2.2 and 2.25, and H to O within 1.3. At three sites in r²SCAN with a whole hole, a 3×3×3 mesh in place of the four k-points changed the cross-section by 1% on average, and moved the edge and peaks by at most 0.1 eV, though a faint peak can come or go. No larger cell was tried, and no second code has repeated a spectrum. Six measured peaks of crystalline β-Ga₂O₃, In₂O₃ and Mg(OH)₂ were compared with our nearest ones. On the scale that we had fixed beforehand, from the highest peaks of ZnO and MgO, r²SCAN's with a whole hole were 1.0 eV off on average, or 30% of the peaks' spacing, which misses our bar of 15%. That matched different peaks of MgO, so after seeing the spectra we set the scale here on ZnO alone. On it the miss is 0.5 eV (15%) with a whole hole in either functional, which is no fresh test. Half a hole does as well on the oxides, but gives no separate first peak in the hydroxide. The heights weren't checked, and we found no measured spectrum of a film like these or of a defect. Sites with no such form, which can be most of them, give no value. Two sites that lead to one form count once, and a quantity is over those that have it in all its methods. The methods share their atoms, so they can agree on a difference that is only the sample's scatter."], "members": [{"member": "In:Ga:Zn = 1:2:0, cooled at 10 K/ps", "note": "Over 32 values, with a standard error of about 0.04. In 10, the form leaves a lasting rearrangement of the film. In 4, the form lies over another that a wider search found at its site. In 1, the form relaxes to another structure in HSE06.", "r²SCAN, whole hole": 0.97, "r²SCAN, half a hole": 1.38, "LAK, whole hole": 0.99}, {"member": "In:Ga:Zn = 1:2:1, cooled at 10 K/ps", "note": "Over 32 values, with a standard error of about 0.04. In 2, the form lies over another that a wider search found at its site. In 7, the form leaves a lasting rearrangement of the film.", "r²SCAN, whole hole": 0.89, "r²SCAN, half a hole": 1.32, "LAK, whole hole": 0.91}], "agreement": {"margin": 0.06, "all methods": {"on_each_member's_sign": {"agree": 2, "disagree": 0}, "on_each_pair's_order": {"agree": 0, "disagree": 0, "too_close_to_tell": 1}}, "r²SCAN, half a hole against r²SCAN, whole hole": {"on_each_member's_sign": {"agree": 2, "disagree": 0}, "on_each_pair's_order": {"agree": 0, "disagree": 0, "too_close_to_tell": 1}, "mean_difference": 0.42, "mean_absolute_difference_as_percent_of_the_mean_size": 45.2, "mean_absolute_difference_in_changes_between_members_as_percent_of_their_mean_size": 25.0}, "LAK, whole hole against r²SCAN, whole hole": {"on_each_member's_sign": {"agree": 2, "disagree": 0}, "on_each_pair's_order": {"agree": 1, "disagree": 0}, "mean_difference": 0.02, "mean_absolute_difference_as_percent_of_the_mean_size": 2.2, "mean_absolute_difference_in_changes_between_members_as_percent_of_their_mean_size": 0.0}}}, {"quantity": "the mean over a film of the edge of a hydroxyl's O at charge +1, in eV", "methods_and_checks": ["Plane-wave PAW DFT in VASP 6.6.1, with the potentials In_d, Ga_d_GW, Zn, O and H, at 450 eV, in a periodic amorphous cell of about 72 metal atoms, made self-consistent at the one k-point (¼, ¼, ¼). Each run begins with a rough one in PBEsol, which in a charged cell gives a BRMIX warning, as it starts from neutral atoms. Every run is a single point at a structure that r²SCAN relaxed in our DFT code, in a cell that a learned potential had quenched. A defect's structure is a minimum from a search about one site. It needn't be the lowest there, nor its charge the stable one. The cell has one defect for about 100 O, and a uniform background cancels any charge. Its O are matched to the perfect film's by the least movement, which also names any vacant site, and a distance from the defect is from the nearest of that site and its H. The O K edge is the absorption of X-rays by one O's 1s electron, in the dipole approximation, as the mean of three polarisations. The cell is made self-consistent, without spin, with a whole 1s electron or half of one taken from that O and from the cell, in the meta-GGA r²SCAN or LAK. With that density held, the empty levels are found at four special k-points. A line's energy is its level, plus the cost in total energy of the whole hole in the same functional, plus one constant for each method, which puts crystalline ZnO's highest peak at 537.6 eV, the median of seven published spectra, which span 1.1 eV. Lines are Gaussians, 1 eV wide at half height, and there are no vibrations or excitations of a second electron. Everything is for 528 to 548 eV. The edge is where the cross-section first reaches 0.25 Mb, the mean energy is weighted by it, and a peak is a maximum that stands out by 3% of the highest. An initial-state shift is the depth of r²SCAN's 1s level with no hole, less the mean in the perfect cell. For that, the levels of the half of the atoms that lie furthest from the defect are aligned with the perfect cell's. The O is the hydroxyl's, or at a vacancy the one within 4 Å whose level the vacancy changes most, up or down. It's compared with the O at the same site of the perfect film. A film's spectrum would be the mean over all its O. The initial-state shifts aren't corrected for the charged defect's periodic images or background. In, Ga and Zn count as bonded to O within 2.65, 2.35 and 2.5 Å, and to H within 2.45, 2.2 and 2.25, and H to O within 1.3. At three sites in r²SCAN with a whole hole, a 3×3×3 mesh in place of the four k-points changed the cross-section by 1% on average, and moved the edge and peaks by at most 0.1 eV, though a faint peak can come or go. No larger cell was tried, and no second code has repeated a spectrum. Six measured peaks of crystalline β-Ga₂O₃, In₂O₃ and Mg(OH)₂ were compared with our nearest ones. On the scale that we had fixed beforehand, from the highest peaks of ZnO and MgO, r²SCAN's with a whole hole were 1.0 eV off on average, or 30% of the peaks' spacing, which misses our bar of 15%. That matched different peaks of MgO, so after seeing the spectra we set the scale here on ZnO alone. On it the miss is 0.5 eV (15%) with a whole hole in either functional, which is no fresh test. Half a hole does as well on the oxides, but gives no separate first peak in the hydroxide. The heights weren't checked, and we found no measured spectrum of a film like these or of a defect. Sites with no such form, which can be most of them, give no value. Two sites that lead to one form count once, and a quantity is over those that have it in all its methods. The methods share their atoms, so they can agree on a difference that is only the sample's scatter."], "members": [{"member": "In:Ga:Zn = 1:2:0, cooled at 10 K/ps", "note": "Over 32 values, with a standard error of about 0.08. In 10, the form leaves a lasting rearrangement of the film. In 4, the form lies over another that a wider search found at its site. In 1, the form relaxes to another structure in HSE06.", "r²SCAN, whole hole": 533.73, "r²SCAN, half a hole": 533.87, "LAK, whole hole": 533.78}, {"member": "In:Ga:Zn = 1:2:1, cooled at 10 K/ps", "note": "Over 32 values, with a standard error of about 0.08. In 2, the form lies over another that a wider search found at its site. In 7, the form leaves a lasting rearrangement of the film.", "r²SCAN, whole hole": 533.78, "r²SCAN, half a hole": 534.03, "LAK, whole hole": 533.77}], "agreement": {"margin": 0.12, "all methods": {"on_each_member's_sign": {"agree": 2, "disagree": 0}, "on_each_pair's_order": {"agree": 0, "disagree": 0, "too_close_to_tell": 1}}, "r²SCAN, half a hole against r²SCAN, whole hole": {"on_each_member's_sign": {"agree": 2, "disagree": 0}, "on_each_pair's_order": {"agree": 0, "disagree": 0, "too_close_to_tell": 1}, "mean_difference": 0.195, "mean_absolute_difference_as_percent_of_the_mean_size": 0.0, "mean_absolute_difference_in_changes_between_members_as_percent_of_their_mean_size": null}, "LAK, whole hole against r²SCAN, whole hole": {"on_each_member's_sign": {"agree": 2, "disagree": 0}, "on_each_pair's_order": {"agree": 0, "disagree": 0, "too_close_to_tell": 1}, "mean_difference": 0.02, "mean_absolute_difference_as_percent_of_the_mean_size": 0.0, "mean_absolute_difference_in_changes_between_members_as_percent_of_their_mean_size": null}}}, {"quantity": "the mean over a film of the mean energy of a hydroxyl's O at charge +1, in eV", "methods_and_checks": ["Plane-wave PAW DFT in VASP 6.6.1, with the potentials In_d, Ga_d_GW, Zn, O and H, at 450 eV, in a periodic amorphous cell of about 72 metal atoms, made self-consistent at the one k-point (¼, ¼, ¼). Each run begins with a rough one in PBEsol, which in a charged cell gives a BRMIX warning, as it starts from neutral atoms. Every run is a single point at a structure that r²SCAN relaxed in our DFT code, in a cell that a learned potential had quenched. A defect's structure is a minimum from a search about one site. It needn't be the lowest there, nor its charge the stable one. The cell has one defect for about 100 O, and a uniform background cancels any charge. Its O are matched to the perfect film's by the least movement, which also names any vacant site, and a distance from the defect is from the nearest of that site and its H. The O K edge is the absorption of X-rays by one O's 1s electron, in the dipole approximation, as the mean of three polarisations. The cell is made self-consistent, without spin, with a whole 1s electron or half of one taken from that O and from the cell, in the meta-GGA r²SCAN or LAK. With that density held, the empty levels are found at four special k-points. A line's energy is its level, plus the cost in total energy of the whole hole in the same functional, plus one constant for each method, which puts crystalline ZnO's highest peak at 537.6 eV, the median of seven published spectra, which span 1.1 eV. Lines are Gaussians, 1 eV wide at half height, and there are no vibrations or excitations of a second electron. Everything is for 528 to 548 eV. The edge is where the cross-section first reaches 0.25 Mb, the mean energy is weighted by it, and a peak is a maximum that stands out by 3% of the highest. An initial-state shift is the depth of r²SCAN's 1s level with no hole, less the mean in the perfect cell. For that, the levels of the half of the atoms that lie furthest from the defect are aligned with the perfect cell's. The O is the hydroxyl's, or at a vacancy the one within 4 Å whose level the vacancy changes most, up or down. It's compared with the O at the same site of the perfect film. A film's spectrum would be the mean over all its O. The initial-state shifts aren't corrected for the charged defect's periodic images or background. In, Ga and Zn count as bonded to O within 2.65, 2.35 and 2.5 Å, and to H within 2.45, 2.2 and 2.25, and H to O within 1.3. At three sites in r²SCAN with a whole hole, a 3×3×3 mesh in place of the four k-points changed the cross-section by 1% on average, and moved the edge and peaks by at most 0.1 eV, though a faint peak can come or go. No larger cell was tried, and no second code has repeated a spectrum. Six measured peaks of crystalline β-Ga₂O₃, In₂O₃ and Mg(OH)₂ were compared with our nearest ones. On the scale that we had fixed beforehand, from the highest peaks of ZnO and MgO, r²SCAN's with a whole hole were 1.0 eV off on average, or 30% of the peaks' spacing, which misses our bar of 15%. That matched different peaks of MgO, so after seeing the spectra we set the scale here on ZnO alone. On it the miss is 0.5 eV (15%) with a whole hole in either functional, which is no fresh test. Half a hole does as well on the oxides, but gives no separate first peak in the hydroxide. The heights weren't checked, and we found no measured spectrum of a film like these or of a defect. Sites with no such form, which can be most of them, give no value. Two sites that lead to one form count once, and a quantity is over those that have it in all its methods. The methods share their atoms, so they can agree on a difference that is only the sample's scatter."], "members": [{"member": "In:Ga:Zn = 1:2:0, cooled at 10 K/ps", "note": "Over 32 values, with a standard error of about 0.04. In 10, the form leaves a lasting rearrangement of the film. In 4, the form lies over another that a wider search found at its site. In 1, the form relaxes to another structure in HSE06.", "r²SCAN, whole hole": 539.56, "r²SCAN, half a hole": 540.31, "LAK, whole hole": 539.56}, {"member": "In:Ga:Zn = 1:2:1, cooled at 10 K/ps", "note": "Over 32 values, with a standard error of about 0.05. In 2, the form lies over another that a wider search found at its site. In 7, the form leaves a lasting rearrangement of the film.", "r²SCAN, whole hole": 539.46, "r²SCAN, half a hole": 540.23, "LAK, whole hole": 539.44}], "agreement": {"margin": 0.07, "all methods": {"on_each_member's_sign": {"agree": 2, "disagree": 0}, "on_each_pair's_order": {"agree": 1, "disagree": 0}}, "r²SCAN, half a hole against r²SCAN, whole hole": {"on_each_member's_sign": {"agree": 2, "disagree": 0}, "on_each_pair's_order": {"agree": 1, "disagree": 0}, "mean_difference": 0.76, "mean_absolute_difference_as_percent_of_the_mean_size": 0.1, "mean_absolute_difference_in_changes_between_members_as_percent_of_their_mean_size": 20.0}, "LAK, whole hole against r²SCAN, whole hole": {"on_each_member's_sign": {"agree": 2, "disagree": 0}, "on_each_pair's_order": {"agree": 1, "disagree": 0}, "mean_difference": -0.01, "mean_absolute_difference_as_percent_of_the_mean_size": 0.0, "mean_absolute_difference_in_changes_between_members_as_percent_of_their_mean_size": 20.0}}}]}